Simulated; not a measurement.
{"step": "Al(CH3)ClI* → Al(CH3)I* + Cl*", "face": "η₂-CuAl(001)", "about": "Part of a network of reactions for the thermal atomic layer deposition of CuAl on itself. The slab was cut from the crystal at rev-vdW-DF2's lattice (a = 12.064, b = 4.085, c = 6.914 Å), and is 11.3 Å thick, with its lowest 70% of atoms held and Al and Cu outermost. That cell is monoclinic, with β = 124.9°. In rev-vdW-DF2 it had the lowest surface energy of 43 endings of 6 low-index faces that aren't polar, each in its smallest cell, at chemical potentials midway between those of the film's equilibria with its two neighbouring solids. In rev-vdW-DF2's tests of this slab with Cl, CO and an adatom, a finer k-mesh than the energies' moved an energy of adsorption by up to 0.02 eV (1.6%), a wider cell (where the site was the same) by 0.01 eV (1.1%), and more held layers by 0.05 eV (3.6%), where the percentages are of those energies' mean size. The film is taken to be this form of the crystal, though it may grow in another, or be amorphous.", "method": "Plane-wave PAW DFT in our DFT code. rev-vdW-DF2 made the structures and vibrations, from starts that learned potentials proposed, and r²SCAN+rVV10, optB88-vdW and RPBE are single points on those structures. optB88-vdW is close kin to rev-vdW-DF2, so their agreement shows little, and RPBE has no dispersion, so it binds large fragments too weakly. A star marks what is adsorbed. Each fragment is alone in its cell on a clean face, where a film that grows is crowded and rough. Energies are electronic, with no zero-point energy unless they say so. The slab is Al60Cu55, with its lowest 80 atoms held, in a cell of 1.23 nm² by 30 Å, with a dipole correction. Its k-mesh is 2×2 shifted for structures and 3×3 shifted for energies, which are extrapolated from a Gaussian smearing of 0.2 eV. Each energy had a search for lower electronic states. rev-vdW-DF2's also tested for a magnet, and the other methods have spin only where it found one. Wavenumbers are with the slab held still, so by the reduced mass the stretch of a bond to one of its atoms is too low, by up to about half where that atom is much the lighter. Reactants and products are each at their lowest found, and apart, from runs that aren't among those timed here. Free molecules and solids were relaxed in rev-vdW-DF2 too, in cells and meshes of their own, and each method has one cutoff for them and the slab. Atoms count as bonded within 1.22 times the sum of their covalent radii plus 0.1 Å, and hollows of different stacking aren't told apart.", "search": "The learned potential PET-MAD began 18 scans and 40 guesses with the bonds half made, and refined the lowest, which it also tried at 24 other places. Another learned potential climbed from 32 copies of the lowest tops. DFT tried 3 of the lowest paths, and a lower one may exist. Moves between sites and conformers are taken to be faster than the step. One calculator jumped between all these structures, which is the likely cause of any warning on its trajectory's energy.", "known_errors": ["Against 15 barriers of small molecules on Ru, Rh, Ir and NiAl, derived from measurements (three are those of functionals that match molecular beams, one of them RPBE), the mean absolute error was 0.41 eV (46% of the mean size) in rev-vdW-DF2, 0.50 (55%) in r²SCAN+rVV10, 0.35 (39%) in optB88-vdW and 0.16 (18%) in RPBE. On average rev-vdW-DF2 put the 7 from the gas 0.56 eV (77%) too low, the 5 splittings on the surface 0.29 eV (31%) too low and the 3 recombinations 0.28 eV (22%) too high. In rev-vdW-DF2, 29 differences between them of over 0.2 eV (0.87 on average) were 58% off, and 86% had the right sign. So rev-vdW-DF2 missed our pass mark (0.2 eV and 25%, with differences under 50% off and 85% right in sign). RPBE met it. Trends between faces are barely tested. No measured case had a halogen, a precursor or a large ligand, or was on Mo or a silicide.", "In all 26 whole reactions that were checked against tabulated enthalpies (of metal halides, carbonyls and RuO₄), all four methods put the way from the gaseous precursor to the film too far uphill, by a mean 1.6 to 1.9 eV a molecule (47% to 57% of the mean size). Their spread doesn't show this error, and how it's shared among the steps is unknown.", "A random 162 steps were searched again on PET-MAD alone, about three times as hard and from another seed. In rev-vdW-DF2 its top was over 0.1 eV lower (about 14% of a typical barrier) in 24, and that much higher in 11. Only 10 of the lower ones were converged saddles that lead to the products, and those were at most 0.5 eV lower.", "As a test of the program alone, VASP made r²SCAN+rVV10 single points on the same structures for 1099 steps of smaller fragments without spin. Its barriers differed from our DFT code's by a mean 0.004 eV (0.6% of their mean size), and by at most 0.03."], "outcome": "The top is a saddle that was converged on DFT's forces, with a negative curvature along its mode. DFT relaxations from its two sides gave the structures before and after it. Those could stop at 0.05 eV/Å, so either may be a shelf and no true minimum.", "top_above_the_reactants_eV": {"rev-vdW-DF2": 0.37, "r²SCAN+rVV10": 0.51, "optB88-vdW": 0.34, "RPBE": 0.41, "range": "0.17 eV, 42% of their mean size (0.17 eV without RPBE)"}, "top_above_the_free_molecule_eV": {"rev-vdW-DF2": -1.77, "r²SCAN+rVV10": -1.8, "optB88-vdW": -1.87, "RPBE": -0.86, "range": "1.01 eV, 64% of their mean size (0.10 eV without RPBE)", "signs": "agree"}, "reaction_energy_eV": {"rev-vdW-DF2": 0.22, "r²SCAN+rVV10": 0.4, "optB88-vdW": 0.18, "RPBE": 0.18, "range": "0.22 eV, 90% of their mean size (0.22 eV without RPBE)", "signs": "agree"}, "rates": {"about": "By transition-state theory, at kT/h over the highest in free energy of the top and the two sides, with no tunnelling, diffusion or count of equivalent paths. Where two fragments meet, a constant is per site, and is to be multiplied by both coverages. The adsorbate's atoms vibrate harmonically on a rigid slab, with imaginary modes and those under 50 cm⁻¹ raised to that, which understates the entropy of what is loosely bound.", "°C": [200, 300, 400], "forward": {"rev-vdW-DF2_zero_point_change_to_the_top_eV": -0.02, "rev-vdW-DF2_prefactor_over_the_top_at_300_°C_per_s": "8.1e+12", "log10_rate_constant_per_s": {"rev-vdW-DF2": [9.1, 9.8, 10.3], "r²SCAN+rVV10": [7.6, 8.6, 9.2], "optB88-vdW": [9.4, 10.0, 10.5], "RPBE": [8.7, 9.5, 10.0], "range": [1.8, 1.4, 1.3], "range_without_RPBE": [1.8, 1.4, 1.3]}}, "backward": {"rev-vdW-DF2_zero_point_change_to_the_top_eV": 0.0, "rev-vdW-DF2_prefactor_over_the_top_at_300_°C_per_s": "1.2e+12", "log10_rate_constant_per_s": {"rev-vdW-DF2": [10.5, 10.8, 11.0], "r²SCAN+rVV10": [10.8, 11.1, 11.2], "optB88-vdW": [10.3, 10.6, 10.8], "RPBE": [9.6, 10.1, 10.4], "range": [1.2, 1.0, 0.8], "range_without_RPBE": [0.5, 0.5, 0.4]}}, "from_the_gas": {"about": "Of an ideal gas that is trapped at every collision, and then either leaves or takes this step, on 15 sites a nm².", "collisions_per_site_and_s_at_10_Pa": [5600.0, 5100.0, 4700.0], "log10_chance_per_collision": {"rev-vdW-DF2": [0.0, 0.0, 0.0], "r²SCAN+rVV10": [0.0, 0.0, 0.0], "optB88-vdW": [0.0, 0.0, 0.0], "RPBE": [0.0, 0.0, 0.0], "range": [0.0, 0.0, 0.0], "range_without_RPBE": [0.0, 0.0, 0.0]}}}, "in_rev-vdW-DF2": {"apart": {"Al(CH3)ClI*": "Al to 2 Al and 1 Cu; Cl to 1 Al; I to 1 Al", "Al(CH3)I*": "Al to 2 Al and 1 Cu; I to 1 Al", "Cl*": "Cl to 1 Al"}, "along_the_path": {"before": {"eV_against_the_top_on_the_structures_mesh": -0.33, "parting_Al1–Cl6_Å": 2.35, "bonded": "Al to 2 Al and 1 Cu; Cl to 1 Al; I to 1 Al"}, "top": {"eV_against_the_top_on_the_structures_mesh": 0.0, "parting_Al1–Cl6_Å": 2.94, "bonded": "Al to 1 Al and 1 Cu; Cl to 1 Al; I to 1 Al"}, "after": {"eV_against_the_top_on_the_structures_mesh": -0.1, "parting_Al1–Cl6_Å": 4.13, "bonded": "Al to 2 Al and 1 Cu; Cl to 1 Al; I to 1 Al"}}, "at_the_top": {"bonds_to_the_slab_Å": {"Al1–Cu(s)": [2.33], "Al1–Al(s)": [3.12], "Cl6–Al(s)": [2.24], "I7–Al(s)": [2.79]}, "own_bonds_Å": {"Al1–C2": 1.96, "C2–H3": 1.1, "C2–H4": 1.1, "C2–H5": 1.1, "Al1–I7": 2.89}, "bader_charge_e": -0.54, "bader_charges_e": {"Al1": 1.71, "C2": -0.72, "H3": 0.01, "H4": 0.02, "H5": 0.01, "Cl6": -0.84, "I7": -0.72}, "work_function_eV": {"clean": 4.09, "with_it": 4.41}, "d_band_centre_of_the_bonded_atoms_when_clean_eV": -3.45, "largest_move_of_a_slab_atom_Å": 0.42, "wavenumbers_cm-1": "64i 23 45 53 63 87 104 127 135 158 232 267 622 636 669 1162 1390 1396 2934 3014 3020", "structure_Å": "Al1 0.00 0.00 2.21; C2 -0.77 -0.09 4.02; H3 -1.24 0.87 4.28; H4 0.00 -0.32 4.77; H5 -1.53 -0.88 4.06; Cl6 0.42 -2.90 2.41; I7 1.59 2.37 2.65; Cu(s) -0.31 -0.31 -0.07; Al(s) 2.13 -0.20 -0.06; Al(s) 0.68 -2.67 0.20; Al(s) 1.98 3.50 0.13"}}, "notes": ["No barrier was sought between the gas and its adsorbed state."], "run_times": ["a search for a fragment's poses with the learned potential PET-MAD (122 atoms): 525 s on 16 vCPUs (AMD EPYC).", "a search for a step's saddles with the learned potential PET-MAD (122 atoms): 1,776 s on 16 vCPUs (AMD EPYC).", "rev-vdW-DF2 search for a saddle and its ends in our DFT code, with the learned potential PET-MAD choosing the steps, 2 runs (122 atoms): 600 to 796 s each on 16 vCPUs (AMD EPYC).", "rev-vdW-DF2 relaxation of a slab in our DFT code (115 atoms): 109 s on 16 vCPUs (Intel Xeon).", "rev-vdW-DF2 single point on a slab in our DFT code, with a search for lower electronic states, 3 runs (115 to 122 atoms): 36 to 521 s each on 16 vCPUs (AMD EPYC).", "r²SCAN+rVV10 single point on a slab in our DFT code, with a search for lower electronic states, 2 runs (115 to 122 atoms): 228 to 360 s each on 16 vCPUs (AMD EPYC, Intel Xeon).", "optB88-vdW single point on a slab in our DFT code, with a search for lower electronic states, 2 runs (115 to 122 atoms): 97 to 135 s each on 16 vCPUs (AMD EPYC, Intel Xeon).", "RPBE single point on a slab in our DFT code, with a search for lower electronic states, 2 runs (115 to 122 atoms): 65 to 85 s each on 16 vCPUs (AMD EPYC).", "searches for saddles and their ends with a learned potential, and not DFT (122 atoms): 8 s on one shared H100.", "rev-vdW-DF2 force constants of an adsorbate by finite differences in our DFT code, 2 runs (122 atoms): 448 to 788 s each on 16 vCPUs (AMD EPYC)."]}